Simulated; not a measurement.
{"property": "cleavage", "host": "Zn", "host_structure": "hcp", "plane": "(1 1 -2 0)", "series": ["The cleavage of hcp Zn", "The cleavage of hcp crystals on (1 1 -2 0)"], "definition": "The work of separation is the energy to part the crystal at a cut, per unit area, and so is the sum of the two new faces' energies. The rigid one moves the two sides apart with no atom relaxed, and the traction is its slope with the opening. The cut is the one with the lowest relaxed work that was found in the plane's own cell, and the lowest work also counts any wider cell that was searched. Griffith's toughness is the stress intensity at which a sharp mode-I crack on this plane releases the lowest work, by anisotropic elasticity in plane strain. It is given as a range over the directions of the crack's front. It leaves out lattice trapping and plastic flow, so a ductile metal's real toughness is far higher. The z axis is the plane's normal, so a slab's upper face is (1 1 -2 0).", "method": "r²SCAN in VASP 6.6.1 (a patched build), on 24 atoms that are 15.7 Å thick, in a cell of 4.52 × 4.92 Å, with about 12.5 Å of vacuum once they're apart. The learned potential PET-MAD ranked 2 cuts of the plane's own cell, and searched the lowest for other forms, in 72 relaxations from shakes and bursts of heat. It searched 3 doubled cells likewise, for reconstructions and stepped cuts, in 265 more. r²SCAN then relaxed the starts that are listed, and every value and structure here is DFT's. No atom was added or removed, and a reconstruction of a longer period would be missed. Proposed forms in which a layer peels off, or a whole dense plane of a clean face slides onto other sites, were left out, since in a metastable crystal they begin another phase. The slab's middle, with 8 of its atoms, was held as in the crystal. The rest was relaxed on 98 k-points, and the energy is on 256 k-points, with Methfessel–Paxton smearing of 0.4 eV and, where its faces differ, a dipole correction. A relaxation had that only if the slab has a gap and its two vacuum levels differ by over 1 eV. The closed cell has the same points in the plane, and its cut was opened by lengthening its third vector, with fewer points along that as it opens, which can move the curve's tail by up to 3% of the work. All values are from plane waves to 600 eV and the PAW dataset Zn_GW. Stresses were corrected for the basis's Pulay stress. The clean cells were run without spin. PBEsol, RPBE and r²SCAN+rVV10 repeated the key energies, and the traction at r²SCAN's peak, as single points on its structures, strained to their own lattices, but for r²SCAN+rVV10, which is on r²SCAN's. The other functionals had the starting moments of r²SCAN's magnetic states, and tried no others. Bader's charges are from critic2. Neighbours are listed out to 3.18 Å, or to 1.22 times the nearest one's distance if that is more, and gaps are those on the k-mesh. There is no spin–orbit coupling, zero-point motion or temperature.", "known_errors": "The main method missed its check against published measurements, most of them taken from abstracts or at second hand: Griffith's toughness was off by 64% (1.3 MPa√m) at the median of 12 measured planes of metallic crystals, and too low in 9, as plastic flow adds to the real one, and the order was right in 60% of the pairs whose measurements differ by over 30%. The plane of lowest toughness was one that is seen to cleave most readily in 36 of 47 crystals. In a sample of planes, a finer k-mesh or a thicker slab moved the work by under 1%, but by 3% where a face reconstructs deeply. Single points in a second code, our DFT code, on the same structures gave most works within 2%, and all within about 4%. With dispersion a slab still attracts its images: twice the vacuum raised such functionals' works by up to 0.013 J/m², which is 3% of a layered crystal's. A harder search of the wider cells was then added wherever a wider form competes, except in metallic elements, but such a plane may have a still lower one. The traction is that of the cut of the lowest rigid work, and on the learned potential another cut's peak is over 10% lower in 4% of planes.", "doubts": ["Some of these results are doubtful; see the notes after them."], "rigid_work_of_separation_J_per_m2": {"r2SCAN": 2.63, "PBEsol": 2.63, "RPBE": 1.791, "r2SCAN+rVV10": 3.08}, "relaxed_work_of_separation_J_per_m2": {"r2SCAN": 2.04, "PBEsol": 2.23, "RPBE": 1.329, "r2SCAN+rVV10": 2.49}, "relaxed_work_of_separation_in_a_wider_cell_J_per_m2": {"r2SCAN": 1.576, "PBEsol": 1.787, "RPBE": 1.089, "r2SCAN+rVV10": 2.07}, "agreement_on_the_lowest_work": "The methods span 0.981 J/m², or 60% of their mean size.", "peak_traction_GPa": {"r2SCAN": 16.6, "PBEsol": 15.9, "RPBE": 11.6, "r2SCAN+rVV10": 17.8}, "agreement_on_the_traction": "The methods span 6.2 GPa, or 40% of their mean size.", "opening_at_the_peak_r2SCAN_ang": 0.56, "Griffith_toughness_r2SCAN_MPa_sqrt_m": [0.455, 0.559], "stiffness_along_the_normal_r2SCAN_GPa": 210, "cut": {"bonds_broken_in_the_cell": "8 Zn–Zn of 2.61 Å, 4 Zn–Zn of 2.88 Å", "outermost_atoms": "2 Zn on both faces", "gap_between_its_atomic_planes_ang": 1.3, "bonds_broken_per_nm2": 54.0, "rigid_work_per_broken_bond_r2SCAN_eV": 0.3}, "perfect_crystal_r2SCAN": {"space_group": "P6_3/mmc (194)", "conventional_cell_to_which_the_indices_refer": {"a_ang": 2.608, "c_ang": 4.92, "gamma": 120.0}, "atoms": [{"element": "Zn", "neighbours_ang": "6 Zn at 2.608, 6 Zn at 2.884", "bader_charge_e": 0.0}]}, "rigid_opening_r2SCAN": {"columns": ["opening_ang", "energy_J_per_m2", "traction_GPa"], "rows": ["0 | 0.0 | 0.0", "0.15 | 0.078 | 9.16", "0.3 | 0.259 | 14.0", "0.45 | 0.49 | 16.2", "0.56 | 0.672 | 16.6", "0.6 | 0.739 | 16.5", "0.8 | 1.06 | 15.4", "1.05 | 1.413 | 12.8", "1.4 | 1.792 | 9.04", "1.9 | 2.148 | 5.35", "2.6 | 2.415 | 2.64", "3.6 | 2.574 | 0.76", "apart | 2.627 | –"]}, "starts_on_the_coarser_mesh_r2SCAN": [{"start": "the rigid cut", "work_J_per_m2": 2.38}, {"start": "the rigid cut", "cut": {"bonds_broken_in_the_cell": "8 Zn–Zn of 2.61 Å, 6 Zn–Zn of 2.88 Å", "outermost_atoms": "1 Zn on both faces", "shape": "it shares one atomic plane's atoms between the sides"}, "work_J_per_m2": 2.82}, {"start": "a shake of the best", "work_J_per_m2": 2.04, "ended": "as the one given"}, {"start": "the potential's lowest", "cells": 2, "cut": "another, which is stepped", "work_J_per_m2": 1.58, "ended": "as the one given"}, {"start": "the potential's lowest", "cells": 2, "cut": "another, which is stepped", "work_J_per_m2": 1.79}], "relaxed_slab_r2SCAN": {"work_function_eV": 4.12, "outermost_atoms_of_the_upper_face": [{"element": "Zn", "depth_ang": 0.0, "moved_outwards_ang": -0.24, "moved_sideways_ang": 1.24, "neighbours_ang": "2 Zn at 2.478, 2 Zn at 2.530, 1 Zn at 2.609, 1 Zn at 2.773, 1 Zn at 2.803", "bader_charge_e": 0.01}, {"element": "Zn", "depth_ang": 0.02, "moved_outwards_ang": -0.26, "moved_sideways_ang": 1.22, "neighbours_ang": "1 Zn at 2.459, 1 Zn at 2.486, 2 Zn at 2.530, 1 Zn at 2.624, 1 Zn at 2.759, 1 Zn at 2.798", "bader_charge_e": 0.01}, {"element": "Zn", "depth_ang": 0.86, "moved_outwards_ang": 0.2, "moved_sideways_ang": 0.53, "neighbours_ang": "1 Zn at 2.459, 1 Zn at 2.482, 2 Zn at 2.560, 1 Zn at 2.574, 1 Zn at 2.609, 1 Zn at 2.748, 1 Zn at 2.822, 1 Zn at 3.027", "bader_charge_e": 0.0}, {"element": "Zn", "depth_ang": 0.91, "moved_outwards_ang": 0.16, "moved_sideways_ang": 0.5, "neighbours_ang": "1 Zn at 2.474, 1 Zn at 2.486, 2 Zn at 2.560, 1 Zn at 2.574, 1 Zn at 2.624, 1 Zn at 2.722, 1 Zn at 2.776, 1 Zn at 2.981", "bader_charge_e": -0.01}, {"element": "Zn", "depth_ang": 2.4, "moved_outwards_ang": -0.03, "moved_sideways_ang": 0.23, "neighbours_ang": "1 Zn at 2.542, 1 Zn at 2.556, 1 Zn at 2.591, 1 Zn at 2.635, 2 Zn at 2.723, 2 Zn at 2.769, 2 Zn at 2.795, 1 Zn at 3.027, 1 Zn at 3.099", "bader_charge_e": -0.01}], "outermost_atoms_of_the_lower_face": [{"element": "Zn", "depth_ang": 0.0, "moved_outwards_ang": -0.24, "moved_sideways_ang": 1.14, "neighbours_ang": "1 Zn at 2.474, 1 Zn at 2.487, 2 Zn at 2.538, 1 Zn at 2.616, 1 Zn at 2.744, 1 Zn at 2.829", "bader_charge_e": 0.01}, {"element": "Zn", "depth_ang": 0.9, "moved_outwards_ang": 0.16, "moved_sideways_ang": 0.46, "neighbours_ang": "1 Zn at 2.472, 1 Zn at 2.487, 1 Zn at 2.555, 2 Zn at 2.579, 1 Zn at 2.616, 1 Zn at 2.730, 1 Zn at 2.779, 1 Zn at 2.972", "bader_charge_e": -0.01}, {"element": "Zn", "depth_ang": 0.91, "moved_outwards_ang": 0.15, "moved_sideways_ang": 0.46, "neighbours_ang": "1 Zn at 2.474, 1 Zn at 2.485, 1 Zn at 2.553, 2 Zn at 2.579, 1 Zn at 2.620, 1 Zn at 2.733, 1 Zn at 2.769, 1 Zn at 2.970", "bader_charge_e": -0.01}, {"element": "Zn", "depth_ang": 2.4, "moved_outwards_ang": -0.03, "moved_sideways_ang": 0.27, "neighbours_ang": "2 Zn at 2.553, 1 Zn at 2.593, 1 Zn at 2.643, 1 Zn at 2.693, 1 Zn at 2.733, 1 Zn at 2.744, 1 Zn at 2.766, 1 Zn at 2.783, 1 Zn at 2.828, 1 Zn at 2.972, 1 Zn at 3.134", "bader_charge_e": -0.01}], "structure": {"cell_ang": [[4.518, 0.0, 0.0], [0.0, 4.92, 0.0], [0.0, 0.0, 26.8]], "atoms_ang": ["Zn 2.573 2.275 6.490", "Zn 1.949 4.736 6.493", "Zn 4.905 1.508 7.393", "Zn 4.131 3.968 7.400", "Zn 7.419 0.982 8.888", "Zn 6.135 3.433 8.888", "Zn 9.731 1.243 10.142", "Zn 8.342 3.703 10.139", "Zn 12.048 1.230 11.467", "Zn 10.542 3.690 11.467", "Zn 14.307 1.230 12.771", "Zn 12.801 3.690 12.771", "Zn 16.566 1.230 14.075", "Zn 15.060 3.690 14.075", "Zn 18.825 1.230 15.380", "Zn 17.319 3.690 15.380", "Zn 21.025 1.248 16.716", "Zn 19.633 3.712 16.711", "Zn 23.231 1.030 17.961", "Zn 21.939 3.475 17.960", "Zn 25.199 1.576 19.497", "Zn 24.459 4.031 19.451", "Zn 27.386 2.369 20.362", "Zn 26.796 4.827 20.340"]}}, "slab_in_the_wider_cell_r2SCAN": {"cell": "4.52 × 9.84 Å", "sort": "a stepped cut, which shares the atoms otherwise between the sides", "work_function_eV": 4.17, "outermost_atoms_of_either_face": [{"element": "Zn", "depth_ang": 0.0, "neighbours_ang": "2 Zn at 2.557, 2 Zn at 2.579, 2 Zn at 2.642, 1 Zn at 2.663", "bader_charge_e": -0.01}, {"element": "Zn", "depth_ang": 0.16, "neighbours_ang": "2 Zn at 2.552, 2 Zn at 2.561, 1 Zn at 2.642, 1 Zn at 2.682, 1 Zn at 2.758, 1 Zn at 2.899", "bader_charge_e": 0.04}, {"element": "Zn", "depth_ang": 0.19, "neighbours_ang": "2 Zn at 2.551, 2 Zn at 2.563, 1 Zn at 2.641, 1 Zn at 2.683, 1 Zn at 2.764, 1 Zn at 2.878", "bader_charge_e": 0.04}, {"element": "Zn", "depth_ang": 0.81, "neighbours_ang": "2 Zn at 2.563, 2 Zn at 2.579, 1 Zn at 2.654, 2 Zn at 2.683, 1 Zn at 2.792, 1 Zn at 3.088", "bader_charge_e": -0.03}, {"element": "Zn", "depth_ang": 0.82, "neighbours_ang": "2 Zn at 2.562, 2 Zn at 2.582, 1 Zn at 2.669, 2 Zn at 2.682, 1 Zn at 2.802, 1 Zn at 3.081", "bader_charge_e": -0.03}], "structure": {"cell_ang": [[4.518, 0.0, 0.0], [0.0, 9.84, 0.0], [0.0, 0.0, 28.2]], "atoms_ang": ["Zn -0.699 2.375 6.789", "Zn -2.910 3.652 6.626", "Zn -3.028 6.097 7.444", "Zn -5.274 9.910 7.894", "Zn -3.026 1.209 7.434", "Zn -5.219 4.922 6.811", "Zn -5.273 7.230 7.917", "Zn -7.534 8.573 8.471", "Zn -6.170 2.383 9.377", "Zn -8.484 3.654 9.070", "Zn -8.363 6.172 10.123", "Zn -9.754 8.582 10.168", "Zn -8.360 1.143 10.103", "Zn -10.685 4.930 9.407", "Zn -10.562 6.296 11.504", "Zn -12.034 8.601 11.402", "Zn -10.553 1.076 11.507", "Zn -11.990 3.660 11.475", "Zn -12.801 6.150 12.771", "Zn -14.307 8.610 12.771", "Zn -12.801 1.230 12.771", "Zn -14.307 3.690 12.771", "Zn -15.060 6.150 14.075", "Zn -16.566 8.610 14.075", "Zn -15.060 1.230 14.075", "Zn -16.566 3.690 14.075", "Zn -17.319 6.150 15.380", "Zn -18.825 8.610 15.380", "Zn -17.319 1.230 15.380", "Zn -18.825 3.690 15.380", "Zn -19.636 6.180 16.676", "Zn -21.073 8.763 16.644", "Zn -19.593 1.239 16.749", "Zn -21.064 3.544 16.647", "Zn -20.942 4.910 18.744", "Zn -23.266 8.696 18.048", "Zn -21.872 1.258 17.983", "Zn -23.263 3.668 18.028", "Zn -23.142 6.186 19.081", "Zn -25.456 7.457 18.774", "Zn -24.092 1.267 19.680", "Zn -26.353 2.610 20.234", "Zn -26.407 4.918 21.340", "Zn -28.600 8.631 20.717", "Zn -26.352 -0.070 20.257", "Zn -28.598 3.742 20.707", "Zn -28.716 6.187 21.525", "Zn -30.927 7.465 21.362"]}}, "notes_on_the_results": {"doubts": ["The wider slab's relaxation reaches its held middle, whose bonds changed by up to 28.1% and whose forces reach 0.3 eV/Å. So a thicker slab may give a lower work."]}, "run_times": ["r²SCAN relaxation of the crystal, in VASP (2 atoms): 1,087 s on 16 vCPUs (AMD EPYC).", "a search of cuts and their faces on the learned potential PET-MAD (24 atoms): 253 s on 16 vCPUs (Intel Xeon).", "r²SCAN relaxation of a slab, in VASP, 5 runs (24 to 48 atoms): 2,728 to 19,708 s each on 32 vCPUs (AMD EPYC).", "r²SCAN relaxation of a slab, from a shake, in VASP (24 atoms): 11,622 s on 32 vCPUs (AMD EPYC).", "r²SCAN single point of a slab, in VASP, 6 runs (24 to 48 atoms): 627 to 13,967 s each on 32 vCPUs (AMD EPYC, Intel Xeon).", "r²SCAN single point of the closed cell, in VASP (24 atoms): 3,865 s on 32 vCPUs (AMD EPYC).", "r²SCAN single point of a partly opened cut, in VASP, 11 runs (24 atoms): 1,657 to 3,224 s each on 32 vCPUs (AMD EPYC, Intel Xeon).", "PBEsol relaxation of the crystal, in VASP (2 atoms): 265 s on 16 vCPUs (AMD EPYC).", "PBEsol single point of the closed cell, in VASP (24 atoms): 1,367 s on 32 vCPUs (AMD EPYC).", "PBEsol single point of a slab, in VASP, 4 runs (24 to 48 atoms): 978 to 7,957 s each on 32 vCPUs (AMD EPYC, Intel Xeon).", "PBEsol single point of a partly opened cut, in VASP (24 atoms): 983 s on 32 vCPUs (AMD EPYC).", "RPBE relaxation of the crystal, in VASP (2 atoms): 207 s on 16 vCPUs (AMD EPYC).", "RPBE single point of the closed cell, in VASP (24 atoms): 935 s on 32 vCPUs (Intel Xeon).", "RPBE single point of a slab, in VASP, 4 runs (24 to 48 atoms): 1,092 to 10,034 s each on 32 vCPUs (AMD EPYC, Intel Xeon).", "RPBE single point of a partly opened cut, in VASP (24 atoms): 1,575 s on 32 vCPUs (AMD EPYC).", "r²SCAN+rVV10 single point of the closed cell, in VASP (24 atoms): 2,282 s on 32 vCPUs (Intel Xeon).", "r²SCAN+rVV10 single point of a slab, in VASP, 4 runs (24 to 48 atoms): 1,315 to 9,490 s each on 32 vCPUs (AMD EPYC, Intel Xeon).", "r²SCAN+rVV10 single point of a partly opened cut, in VASP (24 atoms): 2,283 s on 32 vCPUs (AMD EPYC).", "a search of faces in a wider cell on the learned potential PET-MAD, 3 runs (48 atoms): 440 to 508 s each on 16 vCPUs (Intel Xeon).", "r²SCAN phonons and stiffness of the unstrained crystal, in VASP (36 atoms): 9,458 s on 32 vCPUs (Intel Xeon)."]}